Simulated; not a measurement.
{"material": "amorphous SiO₂/largely crystalline HfO₂ with an oxide layer of 50% In and 50% Ti", "family": "dipole layers between amorphous silica and largely crystalline hafnia", "design": {"dopant": "In", "codopant": "Ti", "share": 50}, "added_cations_1e14_per_cm2": {"In": 3.63, "Ti": 3.63}, "method": "Learned potentials made this structure. NEP89 quenched the two films, and PET-MAD relaxed them, and then, with every mass set to 25 u, melted the middle of the stack at 5000 K, held it at 3200 K for 4.5 ps, cooled it to 1400 K in 9 ps and then to 100 K, and relaxed it. r²SCAN at 500 eV (PAW, Γ point, dipole correction) then relaxed it for up to 12 steps, towards 0.12 eV/Å. Atoms tagged 0 stayed where the potentials put them, and those tagged 2 moved as one body. The undoped stacks' and crystalline oxides' values were calculated beforehand in the DFT code, with the same PAW files. A threshold shift is the vacuum step of a blank, which is the same stack with a layer of HfO₂, less this stack's.", "check_against_measurements": "This method missed its check: for six elements, differences between mean shifts were 0.32 V off, where 0.25 was allowed and predicting no change gives 0.44. That supports a large change's direction, and not its size. The other quantities are unchecked. No measured shift was compared for In. Measured with Ti alone, in other stacks: about +0.25 V for 1 nm of its oxide (Maeng et al., Applied Physics Letters 96, 082905, 2010).", "limits": "There is no silicon channel, gate metal or fixed charge, and the layer was put at the interface by hand. The potentials have no explicit long-range electrostatics. PET-MAD's energies favour large dipoles more than r²SCAN's do, so it probably exaggerates differences between layers. The slab's free faces can set its gap. The melt's height is fixed by an assumed volume for each oxide, which the added thickness mostly repeats.", "note": "This is one small glass. Its step scatters from glass to glass by 0.6 to 1.2 V, depending on the layer, so only the mean of many is a prediction. A state's shares are as the DFT code divides it among the atoms, and another division would give other shares.", "zero_of_the_shifts": "The blank only adds HfO₂ to HfO₂, which should shift nothing, yet its vacuum step lies 0.26 ± 0.05 V from that of the stack with no layer, for an unknown cause. So the zero of these shifts is unsure by about that much, and those from the blank were mostly more negative than the measured ones. This layer's mean shift is negative from the blank and positive from the stack with no layer, so the calculation doesn't show which way it moves a threshold.", "threshold_shift_of_all_cells_V": {"mean": -0.048, "standard_error": 0.059, "cells": 126, "mean_from_the_stack_with_no_layer": 0.223}, "r2SCAN": {"vacuum_step_hafnia_less_silica_eV": -2.131, "slab_gap_eV": 3.466, "highest_filled_state_shares": {"O": 0.95, "Si": 0.03, "Hf": 0.0, "In": 0.02, "Ti": 0.0}, "lowest_empty_state_shares": {"O": 0.25, "Si": 0.0, "Hf": 0.06, "In": 0.03, "Ti": 0.66}, "threshold_shift_V": 1.215, "largest_force_left_eV_per_angstrom": 0.145, "dopants": {"In": {"effective_coordination_number": 4.57, "oxygen_bond_angstrom": 2.105, "share_of_its_oxygens_on_Si": 0.5, "share_of_its_oxygens_on_Hf": 0.36}, "Ti": {"effective_coordination_number": 4.01, "oxygen_bond_angstrom": 1.842, "share_of_its_oxygens_on_Si": 0.2, "share_of_its_oxygens_on_Hf": 0.6}}, "Si_O_Si_bridges": 43, "oxygens_on_one_Si": 10, "O_O_bonds": 0}, "structure_from_the_learned_potentials": {"cell_angstrom": [10.5, 10.5, 30.0], "elements": "O O O O O O O O O O Si O O Si O Si O Si Si Si O O Si O Si Si O O O O O O O O O Si Si Si Si O O O O Si Si Si Si O O O O O O Si O Si Si Si O Si Si O O O Si O O O O O O O O O Hf O O Hf O O O O Hf Hf O Hf Hf O O O O O O O Hf Hf Hf O O O Hf O O O O Hf O O O O O Hf Hf O O O O Hf O O O Hf Hf O O Hf Hf O O O Hf O Hf O O Hf Hf O Hf O Hf O O O O O In In O Ti O Ti In O O O O O Ti O O Ti O In O O", "tags": "1111110101100110011011001100011111101000000011001010110101000101010000002122121222221111211211111221122111122212122222112121221122222111112122111111111111111111111111", "positions_angstrom": [[1.637, 10.104, 18.622], [4.033, 6.242, 13.955], [9.909, 9.94, 11.377], [1.552, 0.348, 9.999], [10.261, 4.676, 11.226], [4.811, 3.633, 15.426], [4.453, 9.65, 7.237], [0.416, 0.574, 13.501], [8.537, 1.467, 6.788], [8.809, 6.75, 11.567], [3.682, 5.381, 12.621], [7.376, 3.233, 5.475], [0.946, 4.693, 7.477], [3.811, 3.06, 14.221], [5.62, 0.13, 11.036], [6.876, 3.673, 9.399], [5.668, 2.308, 7.0], [7.704, 0.461, 13.745], [1.554, 1.885, 10.57], [7.638, 4.477, 6.516], [7.632, 4.638, 10.463], [6.962, 2.112, 9.894], [7.037, 1.801, 6.26], [3.736, 7.984, 9.296], [10.184, 1.9, 12.853], [0.013, 10.29, 9.932], [4.227, 7.091, 6.889], [0.634, 2.072, 7.068], [2.06, 8.692, 7.37], [9.87, 8.471, 13.442], [2.086, 5.096, 12.376], [4.248, 6.027, 11.195], [8.598, 1.598, 13.008], [0.102, 1.997, 11.298], [10.415, 5.932, 13.527], [10.15, 5.696, 7.501], [9.25, 6.996, 13.144], [1.544, 3.213, 7.806], [5.978, 0.838, 9.647], [6.539, 0.26, 5.883], [0.088, 8.867, 9.203], [5.784, 6.479, 8.866], [7.687, 3.846, 8.014], [4.573, 2.698, 8.126], [5.89, 9.371, 12.032], [4.877, 7.098, 10.13], [0.469, 8.68, 7.621], [9.09, 5.178, 6.376], [5.817, 8.062, 11.08], [5.279, 3.87, 9.041], [7.293, 9.666, 12.813], [10.352, 9.984, 6.845], [2.766, 1.978, 11.595], [0.277, 9.596, 12.728], [9.738, 0.863, 8.975], [0.543, 4.729, 12.658], [5.798, 6.813, 7.258], [9.045, 5.484, 10.535], [4.536, 1.378, 9.082], [9.944, 0.983, 7.375], [3.575, 8.362, 7.707], [8.052, 6.715, 14.208], [6.461, 5.6, 6.429], [2.78, 5.107, 17.016], [6.073, 9.755, 7.1], [6.305, 1.198, 14.139], [9.519, 5.755, 8.994], [6.605, 8.215, 6.948], [3.15, 3.108, 7.465], [6.627, 10.364, 8.516], [1.504, 2.949, 9.394], [10.481, 7.232, 7.103], [4.668, 1.297, 22.708], [10.05, 7.86, 20.561], [1.166, 8.018, 24.097], [1.164, 9.272, 22.514], [9.975, 2.629, 20.371], [6.415, 5.434, 22.997], [4.699, 5.101, 18.945], [1.168, 6.547, 22.709], [6.414, 4.059, 24.467], [8.162, 9.274, 22.514], [9.916, 5.435, 22.997], [4.668, 2.766, 24.099], [2.988, 7.891, 20.194], [1.048, 3.764, 20.516], [2.998, 1.153, 19.042], [8.263, 4.933, 18.958], [8.165, 6.55, 22.707], [6.242, 0.945, 16.949], [3.08, 9.627, 16.088], [1.169, 4.021, 22.517], [5.914, 7.73, 20.112], [6.434, 10.337, 20.746], [2.752, 6.091, 18.908], [1.155, 9.074, 20.333], [6.574, 1.179, 19.015], [2.918, 1.619, 24.525], [2.915, 4.06, 24.475], [4.778, 2.142, 19.005], [8.236, 3.591, 20.476], [9.911, 1.62, 24.524], [2.918, 6.87, 24.525], [6.443, 5.093, 20.843], [3.746, 1.425, 14.192], [6.502, 6.183, 19.067], [4.272, 9.991, 18.631], [6.415, 9.31, 24.472], [8.166, 1.302, 22.698], [4.666, 6.549, 22.706], [2.887, 10.446, 20.894], [9.913, 0.184, 22.998], [4.699, 3.703, 20.402], [6.414, 6.868, 24.524], [9.916, 6.87, 24.523], [4.672, 9.273, 22.512], [4.663, 4.022, 22.516], [2.915, 0.184, 22.997], [2.881, 5.154, 20.814], [9.924, 5.213, 20.889], [1.165, 1.297, 22.714], [4.583, 9.084, 20.458], [4.667, 8.018, 24.097], [9.911, 10.298, 20.799], [2.916, 9.311, 24.466], [8.166, 2.768, 24.093], [9.034, 3.822, 17.292], [9.473, 5.828, 17.01], [8.166, 4.026, 22.511], [6.42, 1.617, 24.522], [8.165, 8.019, 24.098], [9.914, 4.062, 24.468], [6.418, 0.182, 22.996], [2.738, 2.649, 20.372], [7.834, 10.061, 18.554], [9.95, 6.421, 19.122], [8.309, 9.11, 20.319], [1.178, 7.512, 18.571], [1.166, 2.77, 24.101], [8.566, 8.195, 16.527], [2.917, 5.432, 23.002], [9.911, 9.311, 24.469], [8.168, 7.436, 19.092], [8.003, 2.486, 18.499], [6.517, 2.559, 20.651], [7.873, 4.009, 15.78], [4.811, 10.329, 15.141], [3.076, 0.221, 12.523], [2.36, 3.528, 14.759], [1.917, 3.525, 16.511], [6.396, 6.176, 16.906], [7.557, 9.724, 16.6], [6.521, 2.551, 15.698], [8.371, 0.097, 15.181], [4.672, 9.484, 13.112], [0.175, 3.126, 16.609], [3.794, 7.339, 17.551], [1.793, 9.159, 12.483], [2.887, 8.933, 17.642], [2.566, 2.126, 17.394], [0.139, 3.337, 13.431], [8.062, 6.58, 16.032], [0.987, 4.879, 18.85], [4.462, 5.858, 15.938], [4.283, 3.861, 12.885], [6.109, 8.968, 15.942]]}, "structure_after_r2SCAN": {"cell_angstrom": [10.5, 10.5, 30.0], "elements": "O O O O O O O O O O Si O O Si O Si O Si Si Si O O Si O Si Si O O O O O O O O O Si Si Si Si O O O O Si Si Si Si O O O O O O Si O Si Si Si O Si Si O O O Si O O O O O O O O O Hf O O Hf O O O O Hf Hf O Hf Hf O O O O O O O Hf Hf Hf O O O Hf O O O O Hf O O O O O Hf Hf O O O O Hf O O O Hf Hf O O Hf Hf O O O Hf O Hf O O Hf Hf O Hf O Hf O O O O O In In O Ti O Ti In O O O O O Ti O O Ti O In O O", "tags": "1111110101100110011011001100011111101000000011001010110101000101010000002122121222221111211211111221122111122212122222112121221122222111112122111111111111111111111111", "positions_angstrom": [[1.52, 10.074, 18.289], [3.954, 6.272, 13.838], [9.958, 9.973, 11.362], [1.589, 0.338, 9.939], [10.183, 4.671, 11.205], [4.626, 3.61, 15.417], [4.453, 9.65, 7.237], [0.315, 0.619, 13.517], [8.537, 1.467, 6.788], [8.798, 6.805, 11.513], [3.594, 5.362, 12.547], [7.376, 3.233, 5.475], [0.946, 4.693, 7.477], [3.664, 3.023, 14.185], [5.601, 0.077, 11.012], [6.876, 3.673, 9.399], [5.668, 2.308, 7.0], [7.702, 0.516, 13.488], [1.643, 1.862, 10.539], [7.638, 4.477, 6.516], [7.588, 4.676, 10.455], [6.958, 2.113, 9.907], [7.037, 1.801, 6.26], [3.736, 7.984, 9.296], [10.146, 1.924, 12.777], [0.046, 10.3, 9.908], [4.227, 7.091, 6.889], [0.634, 2.072, 7.068], [2.06, 8.692, 7.37], [9.917, 8.498, 13.41], [1.994, 5.083, 12.338], [4.179, 5.989, 11.13], [8.55, 1.629, 12.698], [0.217, 2.004, 11.286], [10.322, 5.943, 13.507], [10.15, 5.696, 7.501], [9.24, 7.067, 13.076], [1.544, 3.213, 7.806], [5.978, 0.838, 9.647], [6.539, 0.26, 5.883], [0.088, 8.867, 9.203], [5.784, 6.479, 8.866], [7.687, 3.846, 8.014], [4.573, 2.698, 8.126], [5.933, 9.301, 11.968], [4.853, 7.064, 10.104], [0.469, 8.68, 7.621], [9.09, 5.178, 6.376], [5.83, 7.986, 11.052], [5.279, 3.87, 9.041], [7.367, 9.616, 12.687], [10.352, 9.984, 6.845], [2.88, 1.93, 11.533], [0.304, 9.657, 12.727], [9.738, 0.863, 8.975], [0.447, 4.737, 12.63], [5.798, 6.813, 7.258], [9.003, 5.509, 10.511], [4.536, 1.378, 9.082], [9.944, 0.983, 7.375], [3.575, 8.362, 7.707], [7.974, 6.922, 14.108], [6.461, 5.6, 6.429], [2.586, 5.221, 16.739], [6.073, 9.755, 7.1], [6.239, 1.113, 13.843], [9.519, 5.755, 8.994], [6.605, 8.215, 6.948], [3.15, 3.108, 7.465], [6.627, 10.364, 8.516], [1.504, 2.949, 9.394], [10.481, 7.232, 7.103], [4.494, 1.259, 22.37], [9.834, 7.842, 20.22], [0.992, 7.98, 23.76], [0.99, 9.234, 22.177], [9.78, 2.619, 19.983], [6.241, 5.395, 22.659], [4.547, 5.118, 18.631], [0.994, 6.508, 22.372], [6.24, 4.02, 24.13], [7.988, 9.236, 22.177], [9.742, 5.397, 22.66], [4.494, 2.728, 23.761], [2.84, 7.873, 19.931], [0.861, 3.74, 20.161], [2.821, 1.158, 18.794], [8.071, 5.009, 18.65], [7.991, 6.511, 22.37], [6.078, 0.828, 16.617], [3.156, 9.582, 15.769], [0.995, 3.982, 22.18], [5.861, 7.761, 19.917], [6.245, 10.358, 20.411], [2.586, 6.117, 18.632], [0.983, 9.038, 19.992], [6.371, 1.213, 18.697], [2.744, 1.58, 24.187], [2.741, 4.021, 24.138], [4.574, 2.172, 18.648], [8.066, 3.606, 20.111], [9.737, 1.582, 24.187], [2.744, 6.832, 24.188], [6.27, 5.076, 20.524], [3.757, 1.399, 14.199], [6.342, 6.219, 18.784], [4.157, 10.02, 18.337], [6.241, 9.272, 24.135], [7.992, 1.264, 22.361], [4.492, 6.51, 22.368], [2.715, 10.418, 20.569], [9.739, 0.146, 22.66], [4.524, 3.704, 20.072], [6.24, 6.829, 24.187], [9.742, 6.832, 24.186], [4.498, 9.235, 22.175], [4.489, 3.983, 22.179], [2.741, 0.146, 22.66], [2.713, 5.133, 20.484], [9.751, 5.185, 20.547], [0.991, 1.258, 22.377], [4.438, 9.061, 20.139], [4.493, 7.98, 23.759], [9.768, 10.269, 20.487], [2.742, 9.273, 24.129], [7.992, 2.73, 23.756], [8.65, 4.036, 16.805], [9.147, 6.02, 16.676], [7.992, 3.988, 22.174], [6.246, 1.579, 24.184], [7.991, 7.98, 23.761], [9.74, 4.023, 24.131], [6.244, 0.143, 22.659], [2.58, 2.626, 20.151], [7.848, 10.256, 18.336], [9.762, 6.44, 18.757], [8.135, 9.11, 20.006], [1.013, 7.513, 18.312], [0.992, 2.731, 23.764], [8.99, 8.547, 16.342], [2.743, 5.393, 22.664], [9.737, 9.273, 24.132], [7.983, 7.532, 18.64], [7.666, 2.623, 18.053], [6.349, 2.551, 20.312], [7.682, 3.899, 15.19], [5.009, 10.177, 15.064], [3.196, 0.21, 12.522], [2.187, 3.447, 14.668], [1.6, 3.655, 16.367], [6.294, 6.192, 16.673], [7.868, 9.907, 16.435], [6.334, 2.486, 15.385], [8.392, 0.354, 14.958], [4.751, 9.371, 13.096], [-0.154, 3.317, 16.342], [3.734, 7.381, 17.367], [1.826, 9.238, 12.518], [2.812, 8.959, 17.325], [2.117, 2.269, 17.353], [0.001, 3.364, 13.398], [7.835, 7.161, 15.88], [0.823, 4.902, 18.518], [4.382, 5.797, 15.778], [4.176, 3.85, 12.877], [6.546, 8.791, 15.844]]}, "run_times": ["melt and quench of 2 cells with the learned potential PET-MAD, 64 runs (166 atoms): 2,006 to 6,057 s each on 4 vCPUs (AMD EPYC, Intel Xeon).", "r²SCAN relaxation, 127 runs (166 atoms): 87 to 971 s each on 16 vCPUs (AMD EPYC, Intel Xeon).", "HSE06 single point, 4 runs (166 atoms): 554 to 1,938 s each on 16 vCPUs (AMD EPYC, Intel Xeon)."]}